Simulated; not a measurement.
{"formula": "SrMnO3", "space_group": "Pm-3m", "property": "phonon spectrum", "method": {"name": "harmonic phonons by finite displacements in r²SCAN+U", "program": "The DFT code for the forces and phonopy 4.13 for the interpolation, with our own scripts for the force constants and sums", "known_error": "In our tests of r²SCAN on magnetic insulators, mostly with a U, the highest optical frequency at Γ, without any longitudinal shift, was typically 1% from the measured one and at worst 35% (17 crystals), and the entropy, which lacks the spins' part, up to 22% too low (4)."}, "notes": ["The force constants are from frozen waves at 5 distinct wavevectors, on a superlattice that is at least 10 Å across.", "The LO–TO splitting is from Born charges and ε∞ found by perturbation theory with PBEsol+U, on the crystal as relaxed in PBEsol+U, with a U of 3.9 eV on Mn, so the longitudinal modes and the highest frequency are less sure than the rest.", "The optical frequencies at Γ are without the shift of the longitudinal modes.", "The sums over the modes are given whether or not the crystal survives to each temperature, and leave out anharmonicity, thermal expansion and the spins' part.", "An instability between the calculated wavevectors could be missed, as could a weak one to a uniform strain.", "The Debye temperature is that of a Debye spectrum with the same mean frequency, and can lie far from the usual one, which rests on the sound waves.", "The dispersion's lines are in the reciprocal axes of the conventional cell, and run from Γ up to the wave that doubles the primitive cell. A point with * is interpolated, which is least sure for the lowest branches, and can make a real mode imaginary. At ζ = 0 the longitudinal modes have their shift for that direction.", "The remaining notes are on the crystal's structure and ground state.", "In our tests on oxides, the gap in r²SCAN with a U missed measured ones by 0.5 eV on average, and was about as often too wide as too narrow.", "r²SCAN+U can choose the wrong magnetic order, or give one to a crystal that really has none."], "values": {"has_imaginary_modes": false, "highest_frequency_cm-1": 796, "optical_frequencies_at_gamma_cm-1": [181, 181, 181, 192, 192, 192, 281, 281, 281, 500, 500, 500], "highest_longitudinal_frequency_at_gamma_cm-1": 702, "frequencies_at_zone_boundary_cm-1": {"R": [31, 31, 31, 161, 161, 161, 406, 406, 406, 409, 409, 409, 574, 574, 794], "M": [87, 129, 143, 143, 245, 290, 290, 313, 313, 416, 419, 419, 445, 581, 765], "X": [130, 130, 194, 197, 197, 239, 239, 287, 299, 299, 309, 466, 469, 469, 726]}, "dispersion_cm-1": {"(ζ, 0, 0)": {"ζ = 0": [0, 0, 0, 181, 181, 184, 192, 192, 281, 281, 281, 411, 500, 500, 702], "ζ = 1/8*": [64, 64, 66, 186, 186, 192, 208, 208, 284, 284, 286, 415, 501, 501, 720], "ζ = 1/4*": [104, 104, 133, 195, 195, 217, 231, 231, 291, 291, 296, 427, 496, 496, 745], "ζ = 3/8*": [123, 123, 181, 198, 198, 239, 239, 261, 297, 297, 305, 450, 480, 480, 741], "ζ = 1/2": [130, 130, 194, 197, 197, 239, 239, 287, 299, 299, 309, 466, 469, 469, 726]}, "(ζ, ζ, 0)": {"ζ = 0": [0, 0, 0, 181, 181, 184, 192, 192, 281, 281, 281, 411, 500, 500, 702], "ζ = 1/8*": [57, 86, 112, 191, 192, 193, 223, 258, 276, 286, 300, 421, 502, 509, 722], "ζ = 1/4*": [101, 122, 155, 204, 221, 240, 261, 269, 298, 339, 344, 440, 491, 543, 756], "ζ = 3/8*": [121, 128, 149, 155, 242, 280, 284, 297, 309, 385, 395, 450, 450, 574, 768], "ζ = 1/2": [87, 129, 143, 143, 245, 290, 290, 313, 313, 416, 419, 419, 445, 581, 765]}, "(ζ, ζ, ζ)": {"ζ = 0": [0, 0, 0, 181, 181, 184, 192, 192, 281, 281, 281, 411, 500, 500, 702], "ζ = 1/8*": [82, 82, 132, 196, 196, 200, 264, 267, 267, 305, 305, 427, 512, 512, 726], "ζ = 1/4": [127, 127, 142, 202, 202, 210, 298, 329, 329, 370, 370, 445, 554, 554, 774], "ζ = 3/8*": [120, 126, 126, 150, 156, 156, 370, 376, 376, 405, 405, 434, 580, 580, 796], "ζ = 1/2": [31, 31, 31, 161, 161, 161, 406, 406, 406, 409, 409, 409, 574, 574, 794]}}, "density_of_states": {"bin_width_cm-1": 40, "percent_of_modes": [0, 1, 4, 17, 6, 10, 9, 9, 8, 7, 5, 7, 5, 3, 3, 0, 0, 0, 3, 4]}, "mean_frequency_cm-1": 327, "mean_frequency_by_element_cm-1": {"Sr": 149, "Mn": 311, "O": 392}, "debye_temperature_of_the_mean_frequency_K": 628, "widest_gap_cm-1": 111, "branch_groups": [{"branches": 14, "range_cm-1": [0, 591], "kinetic_energy_percent": {"O": 58, "Sr": 21, "Mn": 21}}, {"branches": 1, "range_cm-1": [702, 796], "kinetic_energy_percent": {"O": 94}}], "zero_point_energy_meV_per_atom": 60.8, "vibrational_free_energy_meV_per_atom": {"50 K": 61, "100 K": 59, "200 K": 51, "298 K": 34, "600 K": -55, "1000 K": -230}, "vibrational_entropy_J_per_K_mol_atoms": {"50 K": 0.8, "100 K": 4.4, "200 K": 12.9, "298 K": 20.1, "600 K": 35.5, "1000 K": 47.7}, "isochoric_heat_capacity_J_per_K_mol_atoms": {"50 K": 2.5, "100 K": 8.3, "200 K": 16.2, "298 K": 19.9, "600 K": 23.4, "1000 K": 24.4}, "isochoric_specific_heat_at_298_K_J_per_g_K": 0.523, "mean_on_site_force_constant_N_per_m": {"Sr": 127, "Mn": 353, "O": 175}, "rms_displacement_along_one_axis_at_298_K_Å": {"Sr": 0.068, "Mn": 0.05, "O": 0.086}, "rms_displacement_along_one_axis_at_0_K_Å": {"Sr": 0.037, "Mn": 0.034, "O": 0.059}}, "measured": ["Measured: highest zone-centre phonon 508 cm⁻¹ (polycrystal, 95.8% dense, 80 K, Raman)."], "structure": {"cell": {"a": 3.798}, "sites": [["Sr", "1a", 0, 0, 0], ["Mn", "1b", 0.5, 0.5, 0.5], ["O", "3c", 0, 0.5, 0.5]], "relaxed_in": "r²SCAN+U (U = 1.7 eV on Mn)", "starting_structure": "a calculated one from the Materials Project"}, "ground_state": {"method": "r²SCAN+U", "program": "dft", "energy_above_hull_meV_per_atom": 40, "magnetic_order": "antiferromagnetic"}, "notes_on_the_results": {"notes": ["The zone's boundary is listed only where a wave doubles the cell. The softest mode there has 100% of its kinetic energy on O. O moves furthest.", "The forces are those of its calculated antiferromagnetic order at 0 K.", "The remaining notes are on the crystal's structure and ground state.", "The crystal lies 40 meV per atom above another structure of this formula, one from the Materials Project in space group C222_1."]}, "run_times": {"this_property": ["r²SCAN+U single point (10 atoms, 8×8×8 k-mesh, spin-polarised): 19 s on 4 vCPUs (Intel Xeon).", "r²SCAN+U single point, 11 runs (spin-polarised): from 16 s (10 atoms, 8×8×8 k-mesh) to 50 s (20 atoms, 256 k-points) on 16 vCPUs (AMD EPYC), summing to 5.3 min.", "PBEsol+U single point, 14 runs (10 atoms, spin-polarised): from 5 s (5×5×5 k-mesh) to 11 s (8×8×8 k-mesh) on 4 vCPUs, summing to 96 s.", "PBEsol+U search for the lowest filling of the orbitals, 2 runs (10 atoms, 3×3×3 k-mesh, spin-polarised, light settings): 2 s each on 4 vCPUs (AMD EPYC).", "PBEsol+U relaxation (10 atoms, 6×6×6 k-mesh, spin-polarised, 5 steps): 12 s on 4 vCPUs (Intel Xeon).", "PBEsol+U single point with band energies, 2 runs (10 atoms, 7×7×7 k-mesh, spin-polarised): 8 s (bands at 2 k-points) and 12 s (bands at 45 k-points) on 4 vCPUs.", "PBEsol+U DFPT permittivity and Born charges with their ground state (10 atoms, 7×7×7 k-mesh, 10×10×10 k-mesh for the field's response in a reduced basis, 12×12×12 k-mesh for the sum of the electric susceptibility, spin-polarised): 84 s on 16 vCPUs (AMD EPYC).", "phonopy, phonon spectrum and thermal properties from given force constants (5 atoms): 2 s on 4 vCPUs (AMD EPYC).", "phonopy, phonon density of states from given force constants (5 atoms): 3 s on 4 vCPUs (AMD EPYC).", "phonopy, phonon dispersion from given force constants (5 atoms): 1 s on 4 vCPUs (AMD EPYC).", "Together these used 2.0 vCPU-hours."]}}